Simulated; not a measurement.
{"formula": "Cu2HgF8", "space_group": "P4/mcc", "property": "relaxed structure and formation energy", "method": {"name": "r²SCAN", "program": "dft", "known_error": "On oxides and halides in our tests, it missed measured formation enthalpies by 0.07 eV per atom and volumes by 1% on average. Its competing phases and elements may have used any of our builds. Put on one zero, their energies agreed within 0.13 meV per atom in nine of ten, but about one magnetic run in fifty ended in another state."}, "notes": ["A learned potential took the relaxation's first steps, and DFT finished it. No distortion of lower symmetry was looked for, except any that an order of spins or orbitals brings, so the crystal may be unstable against one.", "The values with spin–orbit coupling rest on a further run, with no atom moved. All the others leave it out.", "The hull is built from a list of measured and predicted phases of these elements, in the same method. Most of those were relaxed by a learned potential and then loosely by DFT, which in a few left the potential's cell as it was.", "In our tests the cohesive energies of 22 transition metals missed by 0.4 eV per atom on average, and a compound carries its elements' errors in proportion.", "The formation energy is relative to fcc Cu, solid Hg and F₂ molecules.", "Our list of phases has no other structure of this formula, so none was compared.", "In our tests on oxides and fluorides of Cu or Ag that is beyond divalent, the gap in r²SCAN was typically 45 to 65% narrower than HSE06's, which may itself be too wide.", "With spin–orbit coupling a gap in r²SCAN is usually too narrow, so it needn't be nearer the real one than the gap without."], "structure": {"cell": {"a": 5.386, "c": 10.242}, "sites": [["Cu", "4e", 0, 0.5, 0], ["Hg", "2a", 0, 0, 0.25], ["F", "16n", 0.1573, 0.3263, 0.1195]], "relaxed_in": "r²SCAN", "before_relaxation": {"source": "a guess, made by putting other elements into another crystal's structure, and relaxing or resizing it with learned potentials", "space_group": "P4/mcc", "cell": {"a": 5.439, "c": 10.076}, "sites": [["Cu", "4e", 0, 0.5, 0], ["Hg", "2a", 0, 0, 0.25], ["F", "16n", 0.1548, 0.3276, 0.1223]]}}, "values": {"formation_energy_eV_per_atom": -1.568, "energy_above_hull_meV_per_atom": 82, "cohesive_energy_eV_per_atom": 2.96, "band_gap_eV": 1.41, "gap_is_direct": true, "least_direct_gap_eV": 1.41, "density_g_per_cm3": 5.36, "volume_Å3_per_atom": 13.51, "magnetic_order": "none", "formation_energy_with_spin_orbit_eV_per_atom": -1.563, "band_gap_with_spin_orbit_eV": 1.29, "least_direct_gap_with_spin_orbit_eV": 1.29, "dimensions_of_bonding": 3, "is_polar": false, "nearest_neighbours_Å": {"Cu–F": 1.76, "Hg–F": 2.36}, "neighbours": {"Cu": "4 F at 1.76 Å [CuF₄ square]", "Hg": "8 F at 2.36 Å [HgF₈ square antiprism]", "F": "1 Cu at 1.76 Å and 1 Hg at 2.36 Å (Cu–F–Hg 128°)"}, "shortest_distances_of_other_pairs_Å": {"Cu–Hg": 3.72, "Cu–Cu": 3.81}, "lowest_mixture_of_other_formulas": [{"formula": "CuF3", "space_group": "R-3c", "share_of_atoms": 0.727, "formation_energy_eV_per_atom": -1.662, "structure_is_from": "our own calculations"}, {"formula": "HgF2", "space_group": "Fm-3m", "share_of_atoms": 0.273, "formation_energy_eV_per_atom": -1.614, "structure_is_from": "the Materials Project"}], "energy_above_that_mixture_meV_per_atom": 82}, "notes_on_the_results": {"notes": ["Through its 4 F, Cu shares corners with 4 Hg. Through its 8 F, Hg shares corners with 8 Cu.", "The relaxed crystal is itself among the listed phases, one built by analogy with a form of HgAu₂F₈.", "No moments survive from a start with parallel spins.", "The band gap is direct, at M."]}, "run_times": {"relaxation_and_ground_state": ["The learned potential PET-MAD, first guess at the structure, which DFT may not use (22 atoms): 9 s on 4 vCPUs (AMD EPYC).", "r²SCAN single point, 2 runs (22 atoms): 14 s (18 k-points) and 36 s (36 k-points, spin-polarised) on 4 vCPUs (Intel Xeon).", "r²SCAN relaxation (22 atoms, 36 k-points, 9 steps): 55 s on 4 vCPUs (Intel Xeon).", "r²SCAN relaxation (22 atoms, 128 k-points, 2 steps): 11 s on 16 vCPUs (Intel Xeon).", "r²SCAN single point with band energies (22 atoms, 36 k-points, bands at 43 k-points): 11 s on 16 vCPUs (Intel Xeon).", "r²SCAN single point with band energies (22 atoms, 36 k-points, bands at 3 k-points): 16 s on 4 vCPUs (Intel Xeon).", "r²SCAN+SOC single point with band energies, 2 runs (22 atoms, 18 k-points): 16 s (bands at 10 k-points) and 19 s (with a search for the band edges over many further k-points) on 16 vCPUs (Intel Xeon).", "Together these used 24 vCPU-minutes."]}}